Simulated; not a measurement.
{"formula": "WB2", "space_group": "P6_3/mmc", "property": "relaxed structure and ground state", "method": {"name": "r²SCAN", "program": "VASP 6.6.1", "in_general": "The crystal is relaxed with density functional theory in VASP, a plane-wave PAW code, using r²SCAN, a meta-GGA functional, with spin. DFT starts from a learned potential's guess (PET-MAD or PET-OMat) where that lies near the starting structure, and from the starting structure too where the guess goes far. A few collinear magnetic orders are tried wherever a moment survives, and the relaxation keeps the starting symmetry unless such an order lowers it. All this is at 0 K, for perfectly ordered crystals, without zero-point energy, spin–orbit coupling, a Hubbard U or long-range dispersion forces. VASP gives the energies, forces and stresses, and our own optimiser moves the atoms and the cell, with the stress corrected for the finite cutoff.", "caveats": ["This compound was long called W₂B₅, but is now known to be W₂B₄."]}, "structure": {"cell": {"a": 3.012, "c": 13.952}, "sites": [["W", "4f", "1/3", "2/3", 0.6355], ["B", "2b", 0, 0, 0.25], ["B", "2c", "1/3", "2/3", 0.25], ["B", "4f", "1/3", "2/3", 0.0233]], "relaxed_in": "r²SCAN", "starting_structure": "a calculated one from the Materials Project", "before_relaxation": {"space_group": "P6_3/mmc", "cell": {"a": 3.015, "c": 13.957}, "sites": [["W", "4f", "1/3", "2/3", 0.6356], ["B", "2b", 0, 0, 0.25], ["B", "2c", "1/3", "2/3", 0.25], ["B", "4f", "1/3", "2/3", 0.0233]]}}, "values": {"volume_Å3_per_atom": 9.13, "density_g_per_cm3": 12.45, "formation_energy_eV_per_atom": -0.332, "cohesive_energy_eV_per_atom": 7.1, "band_gap_eV": 0.0, "magnetic_order": "none"}, "measured": ["Measured at an unlisted temperature: a = 2.983 Å and c = 13.879 Å (Arkiv foer Kemi 30, 115, 1969; COD 1510852). The relaxed volume is 2.5% larger. In the measured cell, the relaxed fractional coordinates put every atom within 0.03 Å of its measured place."], "notes_on_the_results": {"notes": ["Relaxed WB₂: space group P6_3/mmc, 12 atoms in the primitive cell, 9.13 Å³ per atom, 12.45 g/cm³", "Neighbours: W has 10 B (1 at 2.22, 3 at 2.34 and 6 at 2.36 Å) and 7 W (6 at 3.01 and 1 at 3.19 Å). B1 has 3 B at 1.74 Å and 6 W at 2.36 Å. B2 has 3 B at 1.74 Å and 6 W at 2.36 Å. B3 has 3 B at 1.86 Å and 4 W (1 at 2.22 and 3 at 2.34 Å).", "Formation energy: −0.332 eV per atom, from bcc W (space group Im-3m) and α-rhombohedral B (space group R-3m).", "Magnetism: no moments. No lower state came from starting with parallel spins.", "Band gap (r²SCAN): none, so it is a metal. The density of states at the Fermi level, averaged over about 0.1 eV, is 0.23 per eV per atom."]}, "run_times": {"this_calculation": ["The learned potential PET-MAD, first guess at the structure, which DFT may not use (12 atoms): 14 s on 4 vCPUs (Intel Xeon).", "VASP, r²SCAN single point, 4 runs (12 atoms): from 53 s (363 k-points, light settings) to 2.2 min (363 k-points, spin-polarised, light settings) on 4 vCPUs (AMD EPYC), summing to 5.7 min.", "The learned potential PET-OMat, finite-difference Hessian to precondition DFT's relaxation, 2 runs (12 atoms): 9 to 10 s each on 4 vCPUs (Intel Xeon).", "VASP, r²SCAN relaxation (12 atoms, 300 k-points, 2 steps): 2.0 min on 4 vCPUs (AMD EPYC).", "VASP, r²SCAN relaxation (12 atoms, 507 k-points, 2 steps): 58 s on 16 vCPUs (Intel Xeon).", "VASP, r²SCAN single point with band energies (12 atoms, 507 k-points, bands at 108 k-points): 4.4 min on 4 vCPUs (AMD EPYC).", "Together these used 66 vCPU-minutes."]}}